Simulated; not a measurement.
{"formula": "La4Sb2PSe", "space_group": "P2/m", "property": "relaxed structure and formation energy", "method": {"name": "r²SCAN+rVV10", "program": "dft"}, "notes": ["A learned potential took the relaxation's first steps, and DFT finished it. No distortion of lower symmetry was looked for, except any that an order of spins or orbitals brings, so the crystal may be unstable against one.", "The values with spin–orbit coupling rest on a further run, with no atom moved. All the others leave it out.", "The hull is built from a list of measured and predicted phases of these elements, in the same method. Most of those were relaxed by a learned potential and then loosely by DFT, which in a few left the potential's cell as it was.", "The states at the Fermi level are averaged over about 0.1 eV.", "A label such as La1 counts that element's sites, in the structure's order.", "The formation energy is relative to double hcp La, rhombohedral Sb, black P (measured enthalpies usually start from red P or else from white P, which lies higher) and trigonal Se.", "Our list of phases has no other structure of this formula, so none was compared."], "values": {"formation_energy_eV_per_atom": -1.792, "energy_above_hull_meV_per_atom": 31, "cohesive_energy_eV_per_atom": 5.39, "band_gap_eV": 0.0, "states_at_fermi_level_per_eV_per_atom": 0.29, "unenhanced_sommerfeld_coefficient_mJ_per_K2_per_mol_of_atoms": 0.68, "density_g_per_cm3": 6.05, "volume_Å3_per_atom": 31.2, "magnetic_order": "none", "formation_energy_with_spin_orbit_eV_per_atom": -1.795, "band_gap_with_spin_orbit_eV": 0.0, "states_at_fermi_level_with_spin_orbit_per_eV_per_atom": 0.29, "dimensions_of_bonding": 3, "is_polar": false, "nearest_neighbours_Å": {"La–P": 3.05, "La–Se": 3.11, "La–Sb": 3.18}, "neighbours": {"La1": "2 P at 3.06 Å, 1 Se at 3.11 Å and 3 Sb (1 at 3.18 and 2 at 3.24 Å)", "La2": "1 P at 3.05 Å, 2 Se at 3.12 Å and 3 Sb (2 at 3.18 and 1 at 3.24 Å)", "Sb1": "6 La at 3.18 Å [octahedron, angles 87 to 93°]", "Sb2": "6 La at 3.24 Å [octahedron, angles 87 to 93°]", "P": "6 La (2 at 3.05 and 4 at 3.06 Å) [PLa₆ octahedron, angles 87 to 93°]", "Se": "6 La (2 at 3.11 and 4 at 3.12 Å) [SeLa₆ octahedron, angles 87 to 93°]"}, "lowest_mixture_of_other_formulas": [{"formula": "LaSb", "space_group": "Fm-3m", "share_of_atoms": 0.5, "formation_energy_eV_per_atom": -1.52, "structure_is_from": "the Materials Project"}, {"formula": "La2PSe", "space_group": "R-3m", "share_of_atoms": 0.5, "formation_energy_eV_per_atom": -2.127, "structure_is_from": "Alexandria"}], "energy_above_that_mixture_meV_per_atom": 31}, "structure": {"cell": {"a": 7.71, "b": 4.449, "c": 7.71, "beta": 109.31}, "sites": [["La", "2m", 0.2383, 0, 0.7332], ["La", "2n", 0.2471, 0.5, 0.2626], ["Sb", "1a", 0, 0, 0], ["Sb", "1e", 0.5, 0.5, 0], ["P", "1f", 0, 0.5, 0.5], ["Se", "1g", 0.5, 0, 0.5]], "relaxed_in": "r²SCAN+rVV10", "before_relaxation": {"source": "a calculated one from the Alexandria database", "space_group": "P2/m", "cell": {"a": 7.725, "b": 4.457, "c": 7.734, "beta": 109.34}, "sites": [["La", "2m", 0.2377, 0, 0.7323], ["La", "2n", 0.247, 0.5, 0.2635], ["Sb", "1a", 0, 0, 0], ["Sb", "1e", 0.5, 0.5, 0], ["P", "1f", 0, 0.5, 0.5], ["Se", "1g", 0.5, 0, 0.5]]}}, "notes_on_the_results": {"notes": ["Through its 2 P and 1 Se, La1 shares edges with 3 La, and corners with 9 La (La–P/Se–La 91 to 180°). Through its 1 P and 2 Se, La2 shares edges with 3 La, and corners with 9 La (La–P/Se–La 91 to 180°). That count leaves out Sb.", "No lower state came from starting with parallel spins."], "on_the_method": {"known_error": "On compounds with a large volume per atom in our tests, it missed measured formation enthalpies by 0.06 eV per atom and volumes by 1.7% on average. Its competing phases and elements may have used any of our builds. Put on one zero, their energies agreed within 0.13 meV per atom in nine of ten, but about one magnetic run in fifty ended in another state."}}, "run_times": {"relaxation_and_ground_state": ["The learned potential PET-MAD, first guess at the structure, which DFT may not use (8 atoms): 16 s on 4 vCPUs (AMD EPYC).", "r²SCAN+rVV10 single point, 2 runs (8 atoms): 11 s (120 k-points, light settings) and 15 s (36 k-points, spin-polarised) on 4 vCPUs (AMD EPYC).", "r²SCAN+rVV10 single point, 3 runs (8 atoms): from 8 s (336 k-points) to 12 s (120 k-points, spin-polarised, light settings) on 16 vCPUs (AMD EPYC), summing to 28 s.", "r²SCAN+rVV10 relaxation (8 atoms, 144 k-points, 4 steps): 11 s on 16 vCPUs (AMD EPYC).", "r²SCAN+rVV10 single point with band energies (8 atoms, 200 k-points, bands at 265 k-points): 12 s on 16 vCPUs (AMD EPYC).", "r²SCAN+rVV10 single point with density of states (8 atoms, 80 k-points, 640-point k-mesh for the density of states): 13 s on 16 vCPUs (AMD EPYC).", "r²SCAN+rVV10+SOC single point with density of states (8 atoms, 80 k-points, 640-point k-mesh for the density of states): 47 s on 16 vCPUs (AMD EPYC).", "Together these used 32 vCPU-minutes."]}}